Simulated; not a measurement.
{"formula": "BaBPO5", "space_group": "P3_221", "property": "point defect", "of": {"defect": "Be on B's site"}, "method": {"name": "r²SCAN supercell at one k-point, searched from several starting structures in PBEsol, corrected for its size, and set against HSE06's band edges", "program": "VASP 6.6.1, with our DFT code for the band edges and the permittivity, and pydefect 0.10.1 for the correction", "known_error": "Twenty-four acceptors' levels were 0.26 eV from measured ones on average, and mostly too deep, and localised holes were up to 0.8 eV too deep; formation energies were 0.5 eV off for Schottky and Frenkel pairs, nearly all in halides, and a like calculation of neutral oxygen vacancies was 0.8 eV off."}, "notes": ["Charges from +1 to −1 were calculated, in a supercell of 72 atoms whose images lie 10.0 Å apart. There, at one mean-value k-point, away from Γ, VASP relaxed nine defect structures with PBEsol, and then, with r²SCAN, the best at each charge that the defect held. A relaxation stops, often at its first step in the second functional, once it is predicted to gain under 4 meV more in the first or 8 meV in the second, and that gain is counted. One that runs out of steps may have up to 50 meV left. The size correction (after Kumagai and Oba) uses a static permittivity of 7.8.", "The remaining notes are on the crystal's structure and ground state.", "The gap in r²SCAN is typically 20 to 30% too narrow, by our tests."], "caution": "Some of these results are doubtful; see the notes after them.", "values": {"host_band_gap_eV": 7.53, "stable_charges": [0, -1], "further_charges_may_be_stable": true, "transition_levels": [{"charges": "0/-1", "above_valence_band_eV": 1.74, "below_conduction_band_eV": 5.79, "kind": "hole localised at the defect"}], "formation_energy_with_fermi_level_at_valence_band_top_eV": {"+1": 1.36, "0": 1.1, "-1": 2.84}, "formation_energy_with_fermi_level_in_mid_gap_eV": -0.92, "growth_for_these_energies": {"favours_the_defect": "most", "chemical_potentials_from_elements_at_0_K_eV": {"Be": -4.96, "B": -4.89}, "in_equilibrium_with": ["O₂ gas at 1000 K and 1 bar", "solid BaB₄O₇ from the Materials Project", "solid Ba₃(PO₄)₂ from the Materials Project", "solid BaBe₂(PO₄)₂ from the Materials Project"]}, "unpaired_electrons": {"0": 1, "-1": 0}, "capture_of_a_carrier": {"charge_before": 0, "captures": "electron", "zero_phonon_line_eV": 5.79, "relaxation_energy_eV": 1.57, "mean_phonon_energy_meV": 97, "huang_rhys_factor": null, "classical_barrier_to_nonradiative_capture_eV": 2.84, "emission_peak_if_radiative_eV": 4.22, "emission_width_at_300_K_eV": 0.94}}, "structure": {"cell": {"a": 7.136, "c": 6.996}, "sites": [["Ba", "3a", 0.3939, 0, "2/3"], ["B", "3a", 0.9069, 0, "2/3"], ["P", "3b", 0.3891, 0, "1/6"], ["O", "3b", 0.9596, 0, "1/6"], ["O", "6c", 0.1391, 0.3216, 0.9633], ["O", "6c", 0.1433, 0.5702, 0.7006]], "relaxed_in": "r²SCAN", "starting_structure": "a measured one from the Crystallography Open Database"}, "ground_state": {"method": "r²SCAN", "program": "our DFT code", "energy_above_hull_meV_per_atom": 0, "magnetic_order": "none"}, "notes_on_the_results": {"notes": ["Aligned by the mean electrostatic potential, HSE06's valence-band top lies 0.85 eV below r²SCAN's, and its conduction-band bottom 0.31 eV above r²SCAN's, whose gap is 6.37 eV with the supercell's settings. Unless it is said below, a deep level stays put while those edges move, so its depth changes by that edge's shift.", "At the level (0/−1) the hole is localised on a single O (one with 1 B, 2 Ba and 1 Be neighbours). Its energy is taken from the orbital that it empties, in the distorted cell with that orbital filled, since r²SCAN would spread it out, and moves with the valence-band top from r²SCAN to HSE06. It isn't known whether the defect can turn positive, since no starting structure put a second hole into the first one's distortion.", "At a charge of −1, it has 4 O at 1.58 to 1.66 Å, where B had 4 O at 1.44 to 1.52 Å. At a charge of 0 the defect has the localised hole. 62% of its orbital is on one O, with 28% in all on two more O nearby. The first O's bond to B, of 1.39 Å, lengthens by 0.08 Å, its bond to Be, of 1.58 Å, lengthens by 0.11 Å, and its 2 bonds to Ba, of 2.81 Å, lengthen by between 0.14 and 0.20 Å.", "At a charge of +1 it or the atoms near it can rearrange, but the best such structure that was found misses being stable by 0.26 eV where it comes nearest: it has 4 O at 1.54 to 1.67 Å, where B had 4 O at 1.44 to 1.52 Å, and lies 0.5 Å off the site, and one O atom has moved 1.0 Å off its site, and two O have formed a bond of 1.53 Å.", "At a charge of 0 the defect can capture an electron from the conduction-band bottom, which frees 5.79 eV. The atoms then move, by 3.8 amu^½ Å in mass-weighted distance, and give 1.57 eV to phonons, so the emission peaks at 4.22 eV. Of that relaxation, 0.47 eV is the correction for the cell's size, mostly for the ions' polarisation beyond it. The motion and its forces are only those within the cell. By the forces that set off that motion, the phonons' mean energy is 97 meV, and so the Huang–Rhys factor is 16. That makes the band 0.92 eV wide at half its height in the cold, and 0.94 eV at 300 K. The two states' parabolas cross 2.8 eV up, which is the classical barrier to capture without light. Any error in HSE06's gap passes into these energies. Stiff modes rule the phonons' mean energy, and far softer ones the atoms' motion, so that Huang–Rhys factor can't be trusted. The electron is taken from its band's edge, though by this method it first traps itself in this crystal, by 1.32 eV, which would lower the zero-phonon line by as much. In our tests in GaN, this method's emission peaks were 0.15 to 0.9 eV too low.", "By this method a hole also traps itself in the perfect crystal, by 0.75 eV, so no more than the rest of its depth binds it to the defect.", "O₂ is taken as no richer than at 1000 K and 1 bar, and all else is at 0 K. With the Fermi level less than 4.69 eV below the conduction-band bottom its energy is below zero, so it would form until it had pushed the Fermi level back.", "Only the nearest neighbours are listed, so longer bonds may be left out. HSE06 often makes so wide a gap too narrow, by a few tenths of an eV or, in the widest, by over 2 eV, so levels may lie further from one edge or both than is given, and one just inside the true gap may be missed. The edges' error also passes into the formation energies of charged states, and of those with a shallow or localised carrier."]}, "run_times": {"this_property": ["Our DFT code, r²SCAN single point (24 atoms, 48 k-points): 18 s on 4 vCPUs (Intel Xeon Platinum 8375C).", "Our DFT code, HSE06 single point (24 atoms, 18 k-points): 37 s on 16 vCPUs (AMD EPYC).", "Our DFT code, r²SCAN single point with band energies (24 atoms, 80 k-points, bands at 4 k-points): 21 s on 4 vCPUs (Intel Xeon 6975P-C).", "Our DFT code, r²SCAN DFPT Γ-point phonons, permittivity and Born charges with their ground state (24 atoms, 48 k-points, further k-points of its own for the field's response): 55 s on 16 vCPUs (AMD EPYC).", "pydefect, finite-size charge corrections, 16 runs: 2 to 5 s each on 4 vCPUs, summing to 48 s.", "Its runs, timed or not, include those on the perfect crystal, and any on an element, but not those behind its hull of competing phases."]}}